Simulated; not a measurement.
{"formula": "GeSi", "space_group": "F-43m", "property": "spin–orbit splittings at the band edges", "method": {"name": "r²SCAN with spin–orbit coupling", "program": "dft", "known_error": "In our tests on 11 semiconductors with no atom heavier than tellurium, r²SCAN's split-off energies were typically 5% under the measured ones (in Carrier and Wei, arXiv:cond-mat/0403409), while its gaps are usually too narrow, and its spin splittings have had only one test against measurement (Sakano et al., arXiv:1205.3005)."}, "notes": ["The bands, and so the gap, were made self-consistent with spin–orbit coupling, with no atom moved.", "Coordinates of k are in the reciprocal axes of the conventional cell."], "structure": {"cell": {"a": 5.545}, "sites": [["Ge", "4a", 0, 0, 0], ["Si", "4c", 0.25, 0.25, 0.25]], "relaxed_in": "r²SCAN", "starting_structure": "a calculated one from the Materials Project"}, "values": {"r²SCAN_gap_without_the_coupling_eV": 0.78, "r²SCAN_gap_with_the_coupling_eV": 0.72, "valence_top_at": "Γ", "conduction_bottom_at": "near k = (0.83, 0, 0)", "valence_split_off_energy_eV": 0.18, "valence_spin_splitting_meV": 0, "conduction_spin_splitting_meV": 0}, "measured": ["Measured on Si0.5Ge0.5 (alloy, amorphous): optical gap 1.45 eV (film, hydrogenated a-Si,Ge:H, about 50 at.% Ge, glow discharge, Tauc plot).", "Measured on Si0.5Ge0.5 (alloy, amorphous): optical gap 1.43 eV (film, hydrogenated a-Si,Ge:H, about 50 at.% Ge, magnetron sputtered, Tauc plot)."], "ground_state": {"method": "r²SCAN", "program": "dft", "energy_above_hull_meV_per_atom": 13, "magnetic_order": "none"}, "notes_on_the_results": {"notes": ["Without the coupling, the valence edge at Γ is a threefold level. With it, the edge there is fourfold, counting spins, and a twofold level lies 176 meV lower, which is the split-off energy.", "Without the coupling, the conduction edge isn't a threefold level that lies clear of the other bands, so it gets no split-off energy.", "Spins at the valence edge: the band's two branches lie within 1 meV of each other. At Γ the level is fourfold, or nearly, so no one Rashba coefficient describes it.", "Spins at the conduction edge: the band's two branches lie within 1 meV of each other. The edge lies 0.189 Å⁻¹ from X, where time reversal makes them meet, and 61 meV lower than the band there. That is more than the splitting, so the edge has been moved by something else, and no Rashba coefficient describes it.", "The remaining notes are on the crystal's structure and ground state.", "At its size, the gap in r²SCAN is typically 20 to 40% too narrow, by our tests, and can be under half the real one."]}, "run_times": {"this_property": ["r²SCAN+SOC single point with band energies (2 atoms, 7×7×7 k-mesh, with a search for the band edges): 10 s on 4 vCPUs (Intel Xeon)."]}}